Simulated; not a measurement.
{"formula": "ZrTaMn2Ir2Al2", "space_group": "P-4m2", "property": "orbital make-up of the electronic states", "method": {"name": "r²SCAN, with Löwdin's projections of the states", "program": "our DFT code", "known_error": "In our tests on 61 crystals, our DFT code and VASP agreed within 0.05 eV on a centre and 1 point on a share nine times in ten, but another choice of orbitals often changes a share by 10 to 60% of itself, and typically moves a centre by 0.1 eV, or by 0.3 for an early metal's d and 0.7 for a metal's p."}, "notes": ["Our DFT code projects the states on free atoms' orbitals, made orthogonal by Löwdin's method, and our own script averages over energy, so counts and shares are approximate.", "A shell's centre is the mean energy of the middle 80% of its filled states, over all its element's atoms, and its marks are the means around their 10% and 90% points. Its count includes its share of the bonds, so a formally empty shell has one too.", "Energies are from the Fermi level, and states are counted down to −12 eV, or −17 for Zr 4d, Ta 5d and Al 3p. A shell may have gaps between its marks, so its centre is a mean and needn't be a level. Weight in a distant band can pull a mark far out, and the centre too.", "Densities of states are of both spins, and are converged to about 5%, except beside narrow peaks and in dips. Those at the Fermi level are averaged over about 0.1 eV, so beside a steep edge they take in its tail.", "The rest of the states lies in shells that aren't named, such as most elements' outer s, or in no orbital, as between the atoms. Most metals' empty p shells aren't projected on, so their neighbours' counts and shares take in part of that weight.", "These states are calculated without spin–orbit coupling, which would split Ir 5d and Ta 5d.", "The remaining notes are on the crystal's structure and ground state.", "r²SCAN can give a metal moments that are too large, or that the real one lacks, and can choose the wrong order."], "structure": {"cell": {"a": 4.426, "c": 6.315}, "sites": [["Zr", "1a", 0, 0, 0], ["Ta", "1c", 0.5, 0.5, 0.5], ["Mn", "2g", 0, 0.5, 0.258], ["Ir", "2g", 0, 0.5, 0.7395], ["Al", "1b", 0.5, 0.5, 0], ["Al", "1d", 0, 0, 0.5]], "relaxed_in": "r²SCAN", "starting_structure": "a calculated one from the Open Quantum Materials Database"}, "values": {"filled_shells": {"Zr 4d": {"electrons_per_atom": 3.2, "centre_eV": -3.11, "lower_mark_eV": -6.0, "upper_mark_eV": -0.7}, "Ta 5d": {"electrons_per_atom": 4.1, "centre_eV": -3.32, "lower_mark_eV": -6.0, "upper_mark_eV": -0.7}, "Mn 3d": {"electrons_per_atom": 5.7, "centre_eV": -2.85, "lower_mark_eV": -4.7, "upper_mark_eV": -0.7}, "Ir 5d": {"electrons_per_atom": 8.0, "centre_eV": -3.78, "lower_mark_eV": -5.4, "upper_mark_eV": -2.0}, "Al 3p": {"electrons_per_atom": 2.6, "centre_eV": -3.83, "lower_mark_eV": -6.5, "upper_mark_eV": -1.1}}, "states_at_the_fermi_level_per_eV_per_atom": 0.55, "mean_states_per_eV_per_atom_in_ranges_from_the_fermi_level": {"−1.5 to 0 eV": 0.47, "−0.3 to 0 eV": 0.52, "0 to 0.3 eV": 0.56, "0 to 1.5 eV": 0.6}, "shares_at_the_fermi_level_percent": {"Mn 3d": 47, "Ta 5d": 14, "Ir 5d": 14, "Zr 4d": 9, "Al 3p": 5, "the rest": 12}, "states_at_the_fermi_level_per_eV_per_atom_of_its_element": {"Zr 4d": 0.37, "Ta 5d": 0.6, "Mn 3d": 1.04, "Ir 5d": 0.3, "Al 3p": 0.11}}, "ground_state": {"method": "r²SCAN", "program": "our DFT code", "energy_above_hull_meV_per_atom": 85, "magnetic_order": "antiferromagnetic"}, "notes_on_the_results": {"notes": ["Within 1.5 eV of the Fermi level the density of states, per eV and atom and averaged over about 0.1 eV, is highest (0.83) at +0.60 eV. Within 1.5 eV of the Fermi level it is lowest (0.31) at −1.25 eV."]}, "run_times": {"this_property": ["Our DFT code, r²SCAN single point with density of states (8 atoms, 384 k-points, 2,475-point k-mesh for the density of states, spin-polarised): 2.2 min on 16 vCPUs (Intel Xeon)."]}}